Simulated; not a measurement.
{"formula": "CaPtSi2", "space_group": "Cmcm", "property": "orbital make-up of the electronic states", "method": {"name": "r²SCAN, with Löwdin's projections of the states", "program": "our DFT code", "known_error": "In our tests on 61 crystals, our DFT code and VASP agreed within 0.05 eV on a centre and 1 point on a share nine times in ten, but another choice of orbitals often changes a share by 10 to 60% of itself, and typically moves a centre by 0.1 eV, or by 0.3 for an early metal's d and 0.7 for a metal's p."}, "notes": ["Our DFT code projects the states on free atoms' orbitals, made orthogonal by Löwdin's method, and our own script averages over energy, so counts and shares are approximate.", "A shell's centre is the mean energy of the middle 80% of its filled states, over all its element's atoms, and its marks are the means around their 10% and 90% points. Its count includes its share of the bonds, so a formally empty shell has one too.", "Energies are from the Fermi level, and states are counted down to −12 eV, or −17 for Si 3p. A shell may have gaps between its marks, so its centre is a mean and needn't be a level. Weight in a distant band can pull a mark far out, and the centre too.", "Densities of states are of both spins, and are converged to about 5%, except beside narrow peaks and in dips. Those at the Fermi level are averaged over about 0.1 eV, so beside a steep edge they take in its tail.", "The rest of the states lies in shells that aren't named, such as most elements' outer s, or in no orbital, as between the atoms. Most metals' empty p shells aren't projected on, so their neighbours' counts and shares take in part of that weight.", "The empty d shell of Ca is projected on for the shares, and not for the counts.", "The d shell of Ca is wide enough to take in part of the neighbours' states, so its weight at the Fermi level can be too high.", "These states are calculated without spin–orbit coupling, which would split Pt 5d."], "structure": {"cell": {"a": 4.267, "b": 17.409, "c": 4.01}, "sites": [["Ca", "4c", 0, 0.1045, 0.25], ["Pt", "4c", 0, 0.3241, 0.25], ["Si", "4c", 0, 0.4618, 0.25], ["Si", "4c", 0, 0.7527, 0.25]], "relaxed_in": "r²SCAN", "starting_structure": "a calculated one from the Open Quantum Materials Database"}, "values": {"filled_shells": {"Pt 5d": {"electrons_per_atom": 9.0, "centre_eV": -4.63, "lower_mark_eV": -6.7, "upper_mark_eV": -2.5}, "Si 3p": {"electrons_per_atom": 3.1, "centre_eV": -3.75, "lower_mark_eV": -7.8, "upper_mark_eV": -0.7}}, "states_at_the_fermi_level_per_eV_per_atom": 0.37, "mean_states_per_eV_per_atom_in_ranges_from_the_fermi_level": {"−1.5 to 0 eV": 0.38, "−0.3 to 0 eV": 0.36, "0 to 0.3 eV": 0.35, "0 to 1.5 eV": 0.3}, "shares_at_the_fermi_level_percent": {"Si 3p": 45, "Ca 3d": 21, "Pt 5d": 18, "the rest": 16}, "states_at_the_fermi_level_per_eV_per_atom_of_its_element": {"Ca 3d": 0.3, "Pt 5d": 0.26, "Si 3p": 0.33}}, "ground_state": {"method": "r²SCAN", "program": "our DFT code", "energy_above_hull_meV_per_atom": 10, "magnetic_order": "none"}, "notes_on_the_results": {"notes": ["Within 1.5 eV of the Fermi level the density of states, per eV and atom and averaged over about 0.1 eV, is highest (0.41) at the lower end of that range. Within 1.5 eV of the Fermi level it is lowest (0.26) at the upper end of that range."]}, "run_times": {"this_property": ["Our DFT code, r²SCAN single point with density of states, 2 runs (8 atoms, 9×9×9 k-mesh, 16×16×16 k-mesh for the density of states): 25 to 27 s each on 16 vCPUs (AMD EPYC).", "Of these, the runs added for the analysis of the shells (methods run: r²SCAN) used 6.7 vCPU-minutes.", "Of these, the runs added for the analysis of the Fermi level (methods run: r²SCAN) used 7.2 vCPU-minutes.", "A calculation may also rest on runs that weren't added for it."]}}